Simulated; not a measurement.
{"formula": "BiFeO3", "space_group": "R3c", "property": "relaxed structure and formation energy", "method": {"name": "r²SCAN+U (U = 2.5 eV on Fe)", "program": "dft", "known_error": "On oxides and halides with a U in our tests, it missed measured formation enthalpies by 0.03 eV per atom and volumes by 1% on average. Its competing phases and elements may have used one too. Put on one zero, their energies agreed within 0.13 meV per atom in nine of ten, but about one magnetic run in fifty ended in another state."}, "notes": ["A learned potential took the relaxation's first steps, and DFT finished it. No distortion of lower symmetry was looked for, except any that an order of spins or orbitals brings, so the crystal may be unstable against one.", "The values with spin–orbit coupling rest on a further run, with no atom moved and the spins started along c. All the others leave it out. In our tests on four compounds of Pb, formation energies lay 0.12 eV per atom below measured enthalpies on average without the coupling, and 0.03 below with it.", "The hull is built from a list of measured and predicted phases of these elements, in the same method. Most of those were relaxed by a learned potential and then loosely by DFT, which in a few left the potential's cell as it was.", "The energies of the metals with a U, and of O₂, F₂ and Cl₂, each have a shift that is fitted to measured formation enthalpies.", "The formation energy is relative to rhombohedral Bi, Fe's fitted energy and O₂'s fitted energy.", "In our tests on oxides, the gap in r²SCAN with a U missed measured ones by 0.5 eV on average, and was about as often too wide as too narrow.", "r²SCAN+U can choose the wrong magnetic order, or give one to a crystal that really has none."], "values": {"formation_energy_eV_per_atom": -1.534, "energy_above_hull_meV_per_atom": 4, "band_gap_eV": 2.58, "gap_is_direct": false, "least_direct_gap_eV": 2.69, "density_g_per_cm3": 8.29, "volume_Å3_per_atom": 12.53, "magnetic_order": "antiferromagnetic", "kind_of_order_is_decided_in_this_method": true, "net_moment_μB_per_formula_unit": 0.0, "formation_energy_with_spin_orbit_eV_per_atom": -1.44, "band_gap_with_spin_orbit_eV": 2.5, "dimensions_of_bonding": 3, "is_polar": true, "nearest_neighbours_Å": {"Fe–O": 1.96, "Bi–O": 2.28}, "neighbours": {"Bi": "6 O (3 at 2.28 and 3 at 2.51 Å)", "Fe": "6 O (3 at 1.96 and 3 at 2.11 Å) [FeO₆ octahedron, angles 80 to 101°]", "O": "2 Fe at 1.96 and 2.11 Å and 2 Bi at 2.28 and 2.51 Å"}, "shortest_distances_of_other_pairs_Å": {"Bi–Fe": 3.07, "Bi–Bi": 3.97, "Fe–Fe": 3.97}, "lowest_mixture_of_other_formulas": [{"formula": "Bi2O3", "space_group": "P2_1/c", "share_of_atoms": 0.5, "formation_energy_eV_per_atom": -1.373, "structure_is_from": "the Materials Project"}, {"formula": "Fe2O3", "space_group": "R-3c", "share_of_atoms": 0.5, "formation_energy_eV_per_atom": -1.703, "structure_is_from": "the Materials Project"}], "energy_above_that_mixture_meV_per_atom": 4}, "measured": ["Measured at 298 K: a = 5.579 Å and c = 13.869 Å (Palewicz et al., Acta Crystallographica B, 2007; COD 2102909). The relaxed volume is 0.6% larger. In the measured cell, the relaxed fractional coordinates put every atom within 0.03 Å of its measured place.", "The measured magnetic order is antiferromagnetic, in a G-type pattern (quoted by Wrzesińska et al., Scientific Reports, 2021).", "The measured ordered moment of its Fe atoms is 3.9 ± 0.2 μB, including the spin that spreads onto neighbouring oxygen, at 5 K, by inelastic neutron scattering, on a single crystal (Xu et al., arXiv:1207.5078, 2012).", "The measured Néel temperature is 639.6 K, by neutron diffraction, on a single crystal (Ramazanoglu et al., Physical Review B, 2011).", "The measured top of the magnon band is 72.5 meV, at 5 K, by inelastic neutron scattering, on co-aligned single crystals (Jeong et al., arXiv:1201.0436, 2012).", "The measured bulk modulus is 100 ± 6 GPa, at room temperature, by x-ray diffraction under pressure, on a powder (Zhang et al., arXiv:1308.6340, 2013).", "The measured static permittivity is 55, in the basal plane, at room temperature, by infrared reflectivity, on a single crystal (Lu et al., arXiv:0906.2867, 2009).", "The measured refractive index is 2.836, for light of 800 nm polarised in the basal plane, by spectroscopic ellipsometry, on a film (Kumar et al., arXiv:0801.1626, 2008).", "The measured birefringence is about 0.34, optically negative, for light of 550 nm, at 24 °C, from an oblique cut's birefringence, on a single-domain crystal (Rivera and Schmid, Ferroelectrics, 1997).", "The measured spontaneous polarisation is about 100 μC/cm², along c, inferred from the component at 55° to it, at room temperature, from a ferroelectric hysteresis loop, on a single crystal (Lebeugle et al., arXiv:0706.1681, 2007).", "The measured hyperfine field of its Fe atoms is 54.8 T, at 9 K, by Mössbauer spectroscopy (Hanžel et al., Fizika, 1972).", "The measured elastic constants are C₁₁ = 215 GPa and C₄₄ = 40 GPa, by acoustic pump-probe spectroscopy, on a single crystal (Hemme et al., arXiv:2102.05580, 2021). In a magnet, the spins and their domains can soften a measured modulus.", "A real order can be non-collinear, or repeat over a longer distance than any of the few arrangements that are calculated.", "An ordered moment that is measured by neutrons includes the orbital part, and in an antiferromagnet is lowered by zero-point fluctuations of the spins, while a calculated one is the spin within a sphere.", "Measured: density 8.33 g/cm³ (rhombohedral R3c, powder, X-ray density, XRD Rietveld).", "Measured: density 8.37 g/cm³.", "Measured on BiFeO3 (perovskite): saturation moment per atom 0.01 μB (in a saturating field, 5 K, weak ferromagnetism of canted antiferromagnet, epitaxial film, SQUID magnetometry).", "Measured: volume 12.46 Å³/atom (298 K, diffraction).", "Measured: volume 12.48 Å³/atom (diffraction).", "Measured: volume 12.36 Å³/atom (296 K, diffraction)."], "structure": {"cell": {"a": 5.587, "c": 13.907}, "sites": [["Bi", "6a", 0, 0, 0], ["Fe", "6a", 0, 0, 0.2207], ["O", "18b", 0.1094, 0.352, 0.2853]], "relaxed_in": "r²SCAN+U (U = 2.5 eV on Fe)", "before_relaxation": {"source": "a measured one from the Crystallography Open Database", "space_group": "R3c", "cell": {"a": 5.579, "c": 13.869}, "sites": [["Bi", "6a", 0, 0, 0], ["Fe", "6a", 0, 0, 0.2202], ["O", "18b", 0.1136, 0.3514, 0.2852]]}}, "notes_on_the_results": {"notes": ["Through its 6 O, Bi shares a face with 1 Fe, edges with 3 Fe, and corners with 6 Bi (Bi–O–Bi 112°) and 3 Fe. Through its 6 O, Fe shares a face with 1 Bi, edges with 3 Bi, and corners with 3 Bi and 6 Fe (Fe–O–Fe 154°).", "Another structure of this formula, one from the Materials Project in space group C2/m, lies 11 meV per atom above the crystal.", "The relaxed crystal is itself among the listed phases, one from the Materials Project, and the Materials Project or the COD lists a sample in its space group.", "Occupations of the d shells' natural orbitals, out of 1 for each spin, with U = 2.5 eV on Fe: Fe, majority 1.00 × 3, 0.99 × 2 and minority 0.26 × 2, 0.10 × 3.", "The band gap is indirect, from a point near k = (0.14, 0.17, 0.75) to the zone-boundary point k = (0, 0, 1.5). The least direct gap lies at the zone-boundary point k = (0, 0, 1.5). Here k is in the reciprocal axes of the conventional cell."]}, "run_times": {"relaxation_and_ground_state": ["r²SCAN+U single point, 9 runs: from 5 s (10 atoms, 4×4×4 k-mesh, light settings) to 27 s (10 atoms, 7×7×7 k-mesh, spin-polarised) on 4 vCPUs (Intel Xeon), summing to 1.9 min.", "r²SCAN+U single point, 2 runs (spin-polarised): 8 s (20 atoms, 32 k-points, light settings) and 14 s (10 atoms, 7×7×7 k-mesh) on 16 vCPUs (Intel Xeon).", "r²SCAN+U relaxation, 2 runs (10 atoms, 4×4×4 k-mesh, spin-polarised, 7 steps): 19 to 20 s each on 4 vCPUs (Intel Xeon).", "r²SCAN+U single point with band energies, 3 runs (10 atoms, 7×7×7 k-mesh, spin-polarised): from 11 s (bands at 57 k-points) to 19 s (bands at 97 k-points) on 16 vCPUs (Intel Xeon), summing to 48 s.", "r²SCAN+U single point with band energies (10 atoms, 4×4×4 k-mesh, bands at 15 k-points, spin-polarised): 11 s on 4 vCPUs (Intel Xeon 6975P-C).", "r²SCAN+U+SOC single point with band energies (10 atoms, 4×4×4 k-mesh, bands at 15 k-points): 44 s on 16 vCPUs (Intel Xeon).", "Together these used 41 vCPU-minutes."]}}